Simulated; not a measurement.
{"formula": "SrAgSbTe3", "space_group": "P2_1/m", "property": "Mössbauer parameters", "of": {"nucleus": "121Sb"}, "method": {"name": "r²SCAN+rVV10", "program": "dft", "known_error": "In our tests its isomer shifts missed 16 measured ones by 0.5 mm/s on average, and its quadrupole couplings missed 83 measured ones of various elements, three of them Sb's, by 10% in the median."}, "notes": ["The parameters are for atoms at rest. Velocities are for the γ ray of 37.13 keV. The coupling is eQVzz, for the ground level's tabulated quadrupole moment Q of −543 mb (Stone, IAEA, INDC(NDS)-0833, 2021).", "The isomer shift is against InSb, from the density at the nucleus by a straight line that is fitted to the measured shifts of 16 sites. In our tests that line put InSb itself at +0.47 mm/s, and not at zero. How well it ranks similar crystals hasn't been tested.", "Spin–orbit coupling is left out, which can move the gradients at and beside Sb and Te. In our tests it moved some heavy elements' by next to nothing, and Bi's in Bi₂Se₃ by over half.", "The remaining notes are on the crystal's structure and ground state.", "r²SCAN+rVV10 puts Cu's and Ag's filled d levels too high, so such a compound's gap is typically 0.6 to 1.1 eV too narrow, and can close.", "With spin–orbit coupling a gap in r²SCAN+rVV10 is usually too narrow, so it needn't be nearer the real one than the gap without."], "values": {"sites": {"Sb": {"isomer_shift_mm_per_s": -7.12, "quadrupole_coupling_mm_per_s": 2.66, "Vzz_1e21_V_per_m2": -6.08, "asymmetry": 0.12, "Vzz_axis": "towards a neighbouring Te"}}}, "structure": {"cell": {"a": 8.946, "b": 4.425, "c": 9.771, "beta": 102.9}, "sites": [["Ag", "2e", 0.0739, 0.25, 0.0805], ["Sr", "2e", 0.1842, 0.25, 0.7567], ["Sb", "2e", 0.6702, 0.25, 0.6494], ["Te", "2e", 0.1037, 0.25, 0.383], ["Te", "2e", 0.5672, 0.25, 0.337], ["Te", "2e", 0.7433, 0.25, 0.9798]], "relaxed_in": "r²SCAN+rVV10", "starting_structure": "a calculated one from the Alexandria database"}, "ground_state": {"method": "r²SCAN+rVV10", "program": "dft", "energy_above_hull_meV_per_atom": 42, "magnetic_order": "none"}, "notes_on_the_results": {"notes": ["By Löwdin's projections, Sb's valence shell holds 1.95 s and 2.62 p electrons, of which the p orbital along the axis of Vzz holds 0.90 electrons, and the two across it 0.86 each on average. These counts move charge from anions to cations, so they compare only between sites with like neighbours, and to about 0.03 electron. In our tests an imbalance of under 0.2 electron followed the gradient poorly. In a few test crystals an s electron was worth about −19 mm/s of shift, and a p electron +1."]}, "run_times": {"this_property": ["r²SCAN+rVV10 single point with electric field gradients (12 atoms, 100 k-points): 11 s on 16 vCPUs (AMD EPYC).", "r²SCAN+rVV10 single point (12 atoms, 100 k-points): 17 s on 16 vCPUs (AMD EPYC).", "Together these used 7.5 vCPU-minutes."]}}